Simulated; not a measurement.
{"formula": "Ta6NbRu3", "space_group": "P2_1/m", "property": "Bader charges", "method": {"name": "r²SCAN, with Bader's analysis of the density", "program": "our DFT code", "known_error": "In our tests on over 100 crystals, our DFT code's and VASP's mean charges of an element differed by 0.01 e in the median, and by about 0.3 e at most, in perchlorates, where our DFT code's match a calculation with all the electrons."}, "notes": ["Sites are numbered by element in the order of the structure's list, and are given only where an element's atoms differ by 0.05 e or more.", "A Bader charge is not an oxidation state: in a salt it's usually smaller, and in an alloy it also counts how the atoms share the space.", "Our own script averages the atoms' charges, and gives any maximum of the density on a bond between two like atoms of a non-metal or metalloid to those atoms.", "Electrons between the atoms, as in an electride, count as an atom's unless the density has a maximum there.", "The values leave out spin–orbit coupling."], "values": {"mean_charges_e": {"Ta": 0.6, "Nb": 0.2, "Ru": -1.26}, "charges_of_unlike_sites_e": {"Ta1": 1.07, "Ta2": 0.59, "Ta3": -0.04, "Ta4": 0.61, "Ta5": 0.59, "Ta6": 0.77}, "mean_basin_volumes_Å3": {"Ta": 15.5, "Nb": 15.7, "Ru": 18.9}}, "structure": {"cell": {"a": 7.904, "b": 4.523, "c": 9.588, "beta": 105.47}, "sites": [["Ta", "2e", 0.0491, 0.25, 0.4009], ["Ta", "2e", 0.2452, 0.25, 0.9994], ["Ta", "2e", 0.3476, 0.25, 0.3028], ["Ta", "2e", 0.4463, 0.25, 0.5991], ["Ta", "2e", 0.6549, 0.25, 0.2024], ["Ta", "2e", 0.8532, 0.25, 0.7986], ["Nb", "2e", 0.5491, 0.25, 0.8977], ["Ru", "2e", 0.143, 0.25, 0.6975], ["Ru", "2e", 0.7581, 0.25, 0.4973], ["Ru", "2e", 0.9512, 0.25, 0.1018]], "relaxed_in": "r²SCAN", "starting_structure": "a calculated one from the Alexandria database"}, "ground_state": {"method": "r²SCAN", "program": "our DFT code", "energy_above_hull_meV_per_atom": 24, "magnetic_order": "none"}, "run_times": {"this_property": ["Our DFT code, r²SCAN single point with Bader charges (20 atoms, 280 k-points): 78 s on 16 vCPUs (Intel Xeon)."]}}